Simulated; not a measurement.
{"formula": "Ba3Ge2", "space_group": "P4/mbm", "property": "orbital make-up of the electronic states", "method": {"name": "r²SCAN, with Löwdin's projections of the states", "program": "our DFT code", "known_error": "In our tests on 61 crystals, our DFT code and VASP agreed within 0.05 eV on a centre and 1 point on a share nine times in ten, but another choice of orbitals often changes a share by 10 to 60% of itself, and typically moves a centre by 0.1 eV, or by 0.3 for an early metal's d and 0.7 for a metal's p."}, "notes": ["Our DFT code projects the states on free atoms' orbitals, made orthogonal by Löwdin's method, and our own script averages over energy, so counts and shares are approximate.", "A shell's centre is the mean energy of the middle 80% of its filled states, over all its element's atoms, and its marks are the means around their 10% and 90% points. Its count includes its share of the bonds, so a formally empty shell has one too.", "Energies are from the Fermi level, and states are counted down to −17 eV. A shell may have gaps between its marks, so its centre is a mean and needn't be a level. Weight in a distant band can pull a mark far out, and the centre too.", "Densities of states are of both spins, and are converged to about 5%, except beside narrow peaks and in dips. Those at the Fermi level are averaged over about 0.1 eV, so beside a steep edge they take in its tail.", "The rest of the states lies in shells that aren't named, such as most elements' outer s, or in no orbital, as between the atoms. Most metals' empty p shells aren't projected on, so their neighbours' counts and shares take in part of that weight.", "The empty d shell of Ba is projected on for the shares, and not for the counts.", "The d shell of Ba is wide enough to take in part of the neighbours' states, so its weight at the Fermi level can be too high.", "These states are calculated without spin–orbit coupling, which would split Ba 5p."], "caution": "The crystal's structure or ground state is in some doubt; see the notes after the results.", "values": {"filled_shells": {"Ba 5p": {"electrons_per_atom": 6.0, "centre_eV": -14.0, "lower_mark_eV": -14.4, "upper_mark_eV": -13.7}, "Ge 4s": {"electrons_per_atom": 1.7, "centre_eV": -7.53, "lower_mark_eV": -8.9, "upper_mark_eV": -5.5}, "Ge 4p": {"electrons_per_atom": 3.8, "centre_eV": -1.34, "lower_mark_eV": -4.4, "upper_mark_eV": -0.3}}, "states_at_the_fermi_level_per_eV_per_atom": 0.74, "mean_states_per_eV_per_atom_in_ranges_from_the_fermi_level": {"−1.5 to 0 eV": 0.83, "−0.3 to 0 eV": 0.86, "0 to 0.3 eV": 0.7, "0 to 1.5 eV": 0.72}, "shares_at_the_fermi_level_percent": {"Ba 5d": 46, "Ge 4p": 44, "Ge 4s": 1, "the rest": 9}, "states_at_the_fermi_level_per_eV_per_atom_of_its_element": {"Ba 5d": 0.57, "Ge 4s": 0.014, "Ge 4p": 0.81}}, "structure": {"cell": {"a": 8.447, "c": 5.191}, "sites": [["Ba", "2a", 0, 0, 0], ["Ba", "4h", 0.1655, 0.6655, 0.5], ["Ge", "4g", 0.3945, 0.8945, 0]], "relaxed_in": "r²SCAN", "starting_structure": "a calculated one from the Alexandria database"}, "ground_state": {"method": "r²SCAN", "program": "our DFT code", "energy_above_hull_meV_per_atom": 84, "magnetic_order": "none"}, "notes_on_the_results": {"notes": ["Within 1.5 eV of the Fermi level the density of states, per eV and atom and averaged over about 0.1 eV, is highest (1.88) at +1.45 eV. Within 1.5 eV of the Fermi level it is lowest (0.094) at +0.75 eV.", "The remaining notes are on the crystal's structure and ground state.", "Another structure of this formula, one built by analogy with a form of Ba₃Sn₂, in space group P4_32_12, lies 76 meV per atom below the crystal."]}, "run_times": {"this_property": ["Our DFT code, r²SCAN single point with density of states, 2 runs (10 atoms, 175 k-points, 832-point k-mesh for the density of states): 14 to 40 s each on 16 vCPUs.", "Of these, the runs added for the analysis of the shells (methods run: r²SCAN) used 3.7 vCPU-minutes.", "Of these, the runs added for the analysis of the Fermi level (methods run: r²SCAN) used 11 vCPU-minutes.", "A calculation may also rest on runs that weren't added for it."]}}